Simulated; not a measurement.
{"formula": "SnSO4", "space_group": "P-1", "property": "effective masses", "method": {"name": "r²SCAN+rVV10 without spin–orbit coupling or phonons, as the bare bands' conductivity masses, averaged over each edge's carriers at 300 K", "program": "The DFT code and BoltzTraP2 26.3.1", "known_error": "In our tests against HSE06 with spin–orbit coupling, r²SCAN's mean masses were 8% off for the electrons of 12 semiconductors and 13% off for the holes of nine, which were mostly too light."}, "notes": ["A carrier's mass is the harmonic mean over directions.", "The distance to the next band is the least at one k-point, among the states within 0.1 eV of the edge.", "Spin–orbit coupling on its heavy atoms can change the masses markedly.", "Coordinates of k are in the reciprocal axes of the conventional cell.", "The remaining notes are on the crystal's structure and ground state.", "A crystal with this formula and space group has been made, but this one began from another, predicted structure, and needn't have the same arrangement of atoms.", "The gap in r²SCAN+rVV10 is typically 20 to 30% too narrow, by our tests."], "structure": {"cell": {"a": 4.742, "b": 5.231, "c": 6.97, "alpha": 89.58, "beta": 83.99, "gamma": 86.05}, "sites": [["Sn", "2i", 0.2412, 0.33, 0.2451], ["S", "2i", 0.2562, 0.1203, 0.7408], ["O", "2i", 0.2041, 0.303, 0.5832], ["O", "2i", 0.1168, 0.2315, 0.9213], ["O", "2i", 0.152, 0.8651, 0.6995], ["O", "2i", 0.4318, 0.9258, 0.2492]], "relaxed_in": "r²SCAN+rVV10", "starting_structure": "a calculated one from the Alexandria database"}, "values": {"electron_mass_mₑ": 1.8, "electron_masses_by_direction_mₑ": {"at 18° from [1−10]": 1.1, "at 22° from [10−1]": 2.6, "at 5° from [111]": 2.8}, "electron_mass_within_layers_mₑ": 2.2, "electron_density_of_states_mass_mₑ": 2.0, "effective_density_of_conduction_states_at_300_K_per_cm3": 7.3e+19, "conduction_bottom_at": "zone-boundary point k = (0.5, 0, 0.5)", "distance_to_the_next_conduction_band_eV": 0.18, "hole_mass_mₑ": 1.0, "hole_masses_by_direction_mₑ": {"at 6° from b": 0.62, "at 18° from c": 1.1, "at 18° from the normal to the bc plane": 2.8}, "hole_mass_within_layers_mₑ": 1.5, "hole_density_of_states_mass_mₑ": 1.2, "effective_density_of_valence_states_at_300_K_per_cm3": 3.1e+19, "valence_top_at": "zone-boundary point k = (0, 0.5, 0.5)", "distance_to_the_next_valence_band_eV": 0.28}, "ground_state": {"method": "r²SCAN+rVV10", "program": "dft", "energy_above_hull_meV_per_atom": 63, "magnetic_order": "none"}, "notes_on_the_results": {"notes": ["The remaining notes are on the crystal's structure and ground state.", "Another structure of this formula, a measured one (COD 2106908) in space group Pnma, lies 9 meV per atom below the crystal."]}, "run_times": {"this_property": ["r²SCAN+rVV10 single point with band energies, 5 runs (12 atoms, 60 k-points): from 8 s (bands at 320 k-points) to 14 s (bands at 263 k-points) on 16 vCPUs (AMD EPYC), summing to 57 s.", "BoltzTraP2, band interpolation and Boltzmann transport (12 atoms, 4 bands, 672 irreducible k-points): 11 s on 4 vCPUs (Intel Xeon).", "Together these used 16 vCPU-minutes."]}}